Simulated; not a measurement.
{"formula": "Rb2CuTaSe4", "space_group": "Fddd", "property": "refractive index and optical absorption", "method": {"name": "r²SCAN+rVV10 by independent particles, moved to HSE06's gap, without excitons, local fields, phonons or spin–orbit coupling", "program": "dft", "known_error": "In our tests on 54 crystals with direct gaps over 1.2 eV, it missed the refractive index measured below the gap by 3% on average, while Abbe numbers were about a quarter too high, and absorption near the edge was often only half the measured."}, "notes": ["The onsets share the error of HSE06's gap. In our tests on nine compounds of Cu with an early transition metal, HSE06 was usually too wide, by 0.3 eV on average, and in two such oxides of Ag it was within 0.25.", "Coordinates of k are in the reciprocal axes of the conventional cell.", "The remaining notes are on the crystal's structure and ground state.", "r²SCAN+rVV10 puts Cu's and Ag's filled d levels too high, so such a compound's gap is typically 0.6 to 1.1 eV too narrow, and can close."], "caution": "Some of these results are doubtful; see the notes after them.", "structure": {"origin_choice": 2, "cell": {"a": 5.737, "b": 13.816, "c": 24.436}, "sites": [["Rb", "16g", 0.125, 0.125, 0.4457], ["Cu", "8a", 0.125, 0.125, 0.125], ["Ta", "8b", 0.125, 0.125, 0.625], ["Se", "32h", 0.1198, 0.2747, 0.9314]], "relaxed_in": "r²SCAN+rVV10", "starting_structure": "a measured one from the Crystallography Open Database"}, "values": {"refractive_index_at_long_wavelengths": 2.24, "electronic_permittivity": 5.01, "refractive_index_at_589_nm": 2.4, "refractive_index_at_589_nm_by_polarisation": {"along a": 2.53, "along b": 2.35, "along c": 2.3}, "birefringence_at_long_wavelengths": 0.178, "birefringence_at_589_nm": 0.232, "abbe_number": 9.3, "onset_of_direct_absorption_at_1_per_μm_eV": 3.14, "onset_above_band_gap_eV": 0.22, "onset_of_direct_absorption_at_10_per_μm_eV": 3.37, "direct_absorption_at_589_nm_per_μm": 0, "efficiency_of_an_ideal_solar_cell_0.5_μm_thick_by_direct_absorption_percent": 3.0}, "ground_state": {"method": "r²SCAN+rVV10", "program": "dft", "energy_above_hull_meV_per_atom": 0, "magnetic_order": "none"}, "notes_on_the_results": {"notes": ["Every transition is moved up by 0.70 eV, which makes the least direct gap 3.08 eV, as in HSE06. The band gap in HSE06 is 2.92 eV, and without phonons nothing is absorbed between the two.", "The transition across r²SCAN+rVV10's least direct gap, at a point near k = (0.47, 0, 0), is weak: its Kane energy 2|p|²/m is 0.08 eV, as a mean over polarisations (0.00 along a, 0.24 along b and 0.00 along c). The first transition at that point whose mean Kane energy is 1 eV or more lies 1.07 eV higher.", "Some polarisation reaches 1 per μm at 3.10 eV, and at 3.34 eV all of them do, a spread of 0.23 eV. By axis, it is first reached at 3.34 eV along a, 3.10 eV along b and 3.13 eV along c.", "Up to 10 eV, the mean ε₂, smoothed, has 5 peaks, of which the lowest in energy and the most prominent are 5.6 at 3.6 eV, 5.4 at 4.2 eV, 5.6 at 6.2 eV and 5.0 at 8.3 eV.", "Sunlight (AM1.5G) offers 2.3 mA/cm² above the band gap of 2.92 eV, of which a film 500 nm thick on a mirror, with no reflection at its front, absorbs 1.3 by direct transitions. With only the radiative loss of a perfect absorber with that gap, a film's efficiency would be 3.0%.", "Spin–orbit coupling, which is left out, narrows the least direct gap by 0.05 eV, and may move the onsets by as much."]}, "run_times": {"this_property": ["HSE06 single point with band energies (16 atoms, 24 k-points, bands at 4 k-points): 56 s on 16 vCPUs (AMD EPYC).", "r²SCAN+rVV10 single point with independent-particle optics, 2 runs (16 atoms, 40 k-points): 62 s (1 k-point for the optics, 41 empty bands) and 15 min (95 empty bands) on 4 vCPUs (AMD EPYC).", "Together these used 81 vCPU-minutes."]}}